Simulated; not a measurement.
{"formula": "Si3N4", "space_group": "Fd-3m", "property": "point defect", "of": {"defect": "P on Si's site", "site": ["Si", "8a", 0.125, 0.125, 0.125]}, "method": {"name": "r²SCAN supercell at one k-point, searched from several starting structures in PBEsol, relaxed in VASP, given its energies by single points in our DFT code, corrected for its size, and set against HSE06's band edges", "program": "VASP 6.6.1 for the supercells' structures, with our DFT code for their energies, our DFT code for the band edges and the permittivity, and pydefect 0.10.1 for the correction", "known_error": "Twenty donors' levels were 0.15 eV from measured ones on average, but the seven deeper than 0.1 eV were 0.4 off and the worst 1.4; formation energies were 0.5 eV off for Schottky and Frenkel pairs, nearly all in halides, and a like calculation of neutral oxygen vacancies was 0.8 eV off. All those tests but the oxygen vacancies' had VASP's energies for the supercells, and not our DFT code's. The cells weren't relaxed again in our DFT code, which would usually change the energies only slightly."}, "notes": ["The remaining notes are on the crystal's structure and ground state.", "The gap in r²SCAN is typically 20 to 30% too narrow, by our tests."], "caution": "Some of these results are doubtful; see the notes after them.", "values": {"host_band_gap_eV": 4.75, "stable_charges": [1, -1], "transition_levels": [{"charges": "+1/-1", "above_valence_band_eV": 4.33, "below_conduction_band_eV": 0.42}], "formation_energy_with_fermi_level_at_valence_band_top_eV": {"+1": -1.61, "-1": 7.04}, "formation_energy_with_fermi_level_in_mid_gap_eV": 0.76, "growth_for_these_energies": {"favours_the_defect": "most", "chemical_potentials_from_elements_at_0_K_eV": {"P": 0.0, "Si": -1.24}, "in_equilibrium_with": ["N₂ gas at 1000 K and 1 bar", "elemental P"]}}, "structure": {"origin_choice": 2, "cell": {"a": 7.73}, "sites": [["Si", "8a", 0.125, 0.125, 0.125], ["Si", "16d", 0.5, 0.5, 0.5], ["N", "32e", 0.2574, 0.2574, 0.2574]], "relaxed_in": "r²SCAN", "starting_structure": "a calculated one from the Open Quantum Materials Database"}, "ground_state": {"method": "r²SCAN", "program": "our DFT code", "energy_above_hull_meV_per_atom": 161, "magnetic_order": "none"}, "notes_on_the_results": {"notes": ["Charges from +1 to −1 were calculated, in a supercell of 84 atoms whose images lie 9.5 Å apart. There, at one mean-value k-point, away from Γ, VASP relaxed eleven defect structures with PBEsol, and then, with r²SCAN, the best at each charge that the defect held. A relaxation stops, often at its first step in the second functional, once it is predicted to gain under 4 meV more in the first or 8 meV in the second, and that gain is counted. One that runs out of steps may have up to 50 meV left. The size correction (after Kumagai and Oba) uses a static permittivity of 12.0. Of two sites it is on the one that is lowest at a charge of +1, by 0.06 eV in PBEsol. Its other charges were started only there, and on another site its levels may differ.", "Aligned by the mean electrostatic potential, HSE06's valence-band top lies 0.69 eV below r²SCAN's, and its conduction-band bottom 0.05 eV above r²SCAN's, whose gap is 4.02 eV with the supercell's settings. Unless it is said below, a deep level stays put while those edges move, so its depth changes by that edge's shift.", "The formation energies and levels are from single points in our DFT code with r²SCAN, at the same k-point, on the structures that VASP relaxed: the perfect cell's and the defect's at charges of +1, 0 and −1, and also as the trapped electron distorts it. The elements' energies are our DFT code's too, as the chemical potentials are. The structures, the spins, the orbitals that decide which states count and the relaxation that follows a capture are VASP's. So are r²SCAN's own gap and band edges above.", "The level (+1/−1) takes more than one electron at once (negative U), and there the charge 0 lies 0.15 eV higher with its electron self-trapped (and its self-interaction taken out).", "At a charge of +1, it has 4 N at 1.69 Å, where Si had 4 N at 1.77 Å. At a charge of −1, it has 3 N at 1.70 Å, where Si had 4 N at 1.77 Å (of which 1 N is now 2.66 Å away), and lies 0.8 Å off the site.", "The following capture's numbers are only for information, and aren't settled, since one of its two states is never stable. At a charge of 0 the defect can capture a hole from the valence-band top, which frees 4.47 eV. The atoms then move, by 1.5 amu^½ Å in mass-weighted distance, and give 1.48 eV to phonons, so the emission peaks at 2.99 eV. Of that relaxation, 0.26 eV is the correction for the cell's size, mostly for the ions' polarisation beyond it. The motion and its forces are only those within the cell. By the forces that set off that motion, the phonons' mean energy is 84 meV, and so the Huang–Rhys factor is 18. That makes the band 0.83 eV wide at half its height in the cold, and 0.86 eV at 300 K. The two states' parabolas cross 1.5 eV up, which is the classical barrier to capture without light. Any error in HSE06's gap passes into these energies. This capture is at the level (+1/0), 4.47 eV above the valence-band top and 0.28 eV below the conduction-band bottom. That isn't among the levels above, since the state at a charge of 0 misses being stable by 0.15 eV where it comes nearest. In that state the electron traps itself. 28% of its orbital is on one P, with 29% in all on three N nearby. The P's 4 bonds to N, of 1.69 Å, lengthen by between 0.04 and 0.16 Å. The P moves 0.21 Å relative to those neighbours.", "With the Fermi level at the valence-band top, the formation energy is 2.86 eV at a charge of 0. By these runs that charge is never stable.", "N₂ is taken as no richer than at 1000 K and 1 bar, and all else is at 0 K. With the Fermi level less than 1.61 eV above the valence-band top its energy is below zero, so it would form until it had pushed the Fermi level back.", "Only the nearest neighbours are listed, so longer bonds may be left out. HSE06 often makes so wide a gap too narrow, by a few tenths of an eV or, in the widest, by over 2 eV, so levels may lie further from one edge or both than is given, and one just inside the true gap may be missed. The edges' error also passes into the formation energies of charged states, and of those with a shallow or localised carrier.", "The remaining notes are on the crystal's structure and ground state.", "The crystal lies 161 meV per atom above another structure of this formula, a measured one (COD 2102550) in space group P6_3/m."]}, "run_times": {"this_property": ["Our DFT code, r²SCAN single point (14 atoms, 5×5×5 k-mesh): 6 s on 4 vCPUs (AMD EPYC).", "Our DFT code, HSE06 single point with band energies (14 atoms, 4×4×4 k-mesh, bands at 1 k-point): 15 s on 16 vCPUs (AMD EPYC).", "Our DFT code, r²SCAN single point with band energies (14 atoms, 6×6×6 k-mesh, bands at 4 k-points): 5 s on 4 vCPUs (AMD EPYC).", "Our DFT code, r²SCAN DFPT Γ-point phonons, permittivity and Born charges with their ground state (14 atoms, 5×5×5 k-mesh, further k-points of its own for the field's response): 12 s on 16 vCPUs (AMD EPYC).", "pydefect, finite-size charge corrections, 15 runs: 2 to 4 s each on 4 vCPUs, summing to 38 s.", "Our DFT code, r²SCAN single point, 5 runs (84 atoms, 1 k-point): from 14 s to 26 s (spin-polarised) on 4 vCPUs (Intel Xeon), summing to 98 s.", "Our DFT code, r²SCAN single point with band energies (14 atoms, 6×6×6 k-mesh, bands at 16 k-points): 6 s on 4 vCPUs (Intel Xeon).", "Its runs, timed or not, include those on the perfect crystal, and any on an element, but not those behind its hull of competing phases."]}}